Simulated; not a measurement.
{"property": "binding energies and charge levels of a defect pair", "host": "wurtzite GaN", "formula": "GaN", "space_group": "P6_3mc", "defect": "P on a site of N next to an interstitial N", "symbol": "P_N–N_i", "method": "The defects' values and the gaps are calculated by DFT, and not measured. The main ones are the hybrid HSE06's, with r²SCAN's beside them where those were obtained. The program is the DFT code, a plane-wave PAW code, at 420 eV, with one mean-value k-point in each supercell. In every functional the cell is held at r²SCAN's lattice, and the host's sites and the distances between them are r²SCAN's. At each charge r²SCAN relaxed many starts in the small cell (sites, bonds made or broken, spins and random moves), and the best of those in the main cell. HSE06 then relaxed the best few at the charges that might be stable, with further starts where a carrier might settle on one atom. Charged cells have Kumagai and Oba's correction (Phys. Rev. B 89, 195205), by our own code, with the static permittivity. Band edges are the perfect crystal's in the same functional, a hybrid's from a coarse mesh plus r²SCAN's change to a fine one, and they aren't shifted to the measured gap. As a check of the size, r²SCAN's lowest structures were relaxed again in the large cell. There is no spin–orbit coupling, dispersion term or vibrational energy. Each run's spin is collinear and fixed. Open shells with no net spin were tried only on dangling bonds in a covalent crystal, or where some moments had turned over by themselves. Holes on separate anions were mostly tried only with parallel spins, so their net spin is undecided.", "known_error": "Against 60 measured levels of pairs, most of them in Si and none a deep one in an oxide, this method's HSE06 missed by 0.09 eV on average and by at most 0.42, so close levels or spins may be in the wrong order, and 14 of the 60 came out metastable or at or beyond a band's edge. Against 18 measured binding energies HSE06 missed by 0.21 eV on average and by at most 0.74, nearly always binding too strongly. Other functionals' values weren't checked against measurements. Levels in wide-gap oxides and nitrides are probably less sure, since they move with the share of exact exchange. The large cell moved about 95% of r²SCAN's levels and bindings by 0.09 eV or less, though it tends to move a layered host's further. Searching 61 defects again, with three times the random moves, found a lower state in HSE06 for 5 of them, by 0.2 to 0.5 eV, and at 7 of 183 stable charges.", "definitions": "The two parts are nearest neighbours of their kinds of site, and an interstitial lies beside its partner or on an atom beside it. A binding energy is the separate parts' energy less the pair's, so it's positive where they attract. At a fixed charge the parts share it in the cheapest way that their counted states allow, which may leave a hole (h⁺) or an electron (e⁻) to the crystal. At a given Fermi level each has its own stable charge, and electrons come and go at that level. A neutral defect is the lowest of its neutral state and its charged ones with their carriers given to the crystal, at the band's edge or self-trapped. Each charge has the lowest sites, shape and spin that were found for it, so a level may join states on unlike sites. Levels are thermodynamic. Stable charges, structures and unlabelled values are HSE06's. A level at or just beyond an edge is of a localised state, and may lie inside the real gap, above all where HSE06's is too narrow. Another functional's values are for the same charges, from its own valence band, and may lie outside its own gap. They're left out where no such state was obtained in it, or its lowest isn't counted. A state isn't counted if a carrier has over 30% of its weight spread on the far half of the atoms, so shallow, hydrogen-like levels are missing, and such a donor or acceptor shows as charged across the gap. Nor is one in which the host breaks down at an extreme charge, by joining its anions with more holes than the parts bring or by further atoms leaving their sites, though most that have a milder charge's shape do count, as do most pairs with v_O at +2. Such states weren't searched in full. A state's energy is its cell's less the perfect cell's, with its electrons exchanged at the valence band's top and no reservoir for its atoms. Its nearest atoms are in Å from its middle. An atom's moment is the spin in its share of the cell, which can be a neighbour's dangling bond's. A small v is a vacancy.", "notes_with_values_in_HSE06_unless_they_name_another_method": ["Some of these results are doubtful; see the notes after them."], "band_gap_eV": {"HSE06": 3.2, "r2SCAN": 2.35}, "binding_energies": {"at_fixed_charge": [{"reaction": "P_N(+1) + N_i(+3) + h⁺ → P_N–N_i(+5)", "doubt": "Undecided, since in HSE06 it would move by +0.5 eV with the rearranged states that aren't counted.", "binding_eV": {"HSE06": 3.31}}, {"reaction": "P_N(+1) + N_i(+2) → P_N–N_i(+3)", "binding_eV": {"HSE06": 2.77, "r2SCAN": 2.18, "r2SCAN_in_the_large_cell": 2.18}}, {"reaction": "P_N(0) + N_i(+1) → P_N–N_i(+1)", "binding_eV": {"HSE06": 0.09, "r2SCAN": -0.01, "r2SCAN_in_the_large_cell": 0.02}}, {"reaction": "P_N(0) + N_i(0) → P_N–N_i(0)", "binding_eV": {"HSE06": 0.28, "r2SCAN": 0.36, "r2SCAN_in_the_large_cell": 0.35}}, {"reaction": "P_N(0) + N_i(-1) → P_N–N_i(-1)", "binding_eV": {"HSE06": 0.04, "r2SCAN": 0.11, "r2SCAN_in_the_large_cell": 0.1}}], "by_fermi_level_in_HSE06": [{"fermi_level": "the valence band's top", "reaction": "P_N(+1) + N_i(+3) → P_N–N_i(+5) + e⁻", "doubt": "Undecided, since in HSE06 it would move by +0.5 eV with the rearranged states that aren't counted.", "binding_eV": {"HSE06": 3.31}}, {"fermi_level": "mid-gap", "reaction": "P_N(0) + N_i(+1) → P_N–N_i(+1)", "binding_eV": {"HSE06": 0.09}}, {"fermi_level": "the conduction band's bottom", "reaction": "P_N(0) + N_i(-1) → P_N–N_i(-1)", "binding_eV": {"HSE06": 0.04}}], "between_neutral_defects_in_HSE06": {"binding_eV": {"HSE06": 0.28}, "with_their_carriers_in_the_crystal": []}}, "stable_charges_in_HSE06": [5, 3, 1, 0, -1], "charge_transition_levels": [{"transition": "(+5/+3)", "above_valence_band_eV": {"HSE06": 0.28}, "below_conduction_band_in_HSE06_eV": 2.91}, {"transition": "(+3/+1)", "above_valence_band_eV": {"HSE06": 1.59, "r2SCAN": 0.97, "r2SCAN_in_the_large_cell": 0.96}, "below_conduction_band_in_HSE06_eV": 1.61}, {"transition": "(+1/0)", "above_valence_band_eV": {"HSE06": 1.8, "r2SCAN": 1.11, "r2SCAN_in_the_large_cell": 1.14}, "below_conduction_band_in_HSE06_eV": 1.4}, {"transition": "(0/-1)", "above_valence_band_eV": {"HSE06": 2.84, "r2SCAN": 2.3, "r2SCAN_in_the_large_cell": 2.31}, "below_conduction_band_in_HSE06_eV": 0.36}], "levels_of_metastable_charges_between": [{"transition": "(+5/+4)", "above_valence_band_eV": {"HSE06": 0.42}, "below_conduction_band_in_HSE06_eV": 2.78}, {"transition": "(+4/+3)", "above_valence_band_eV": {"HSE06": 0.15, "r2SCAN": -0.31}, "below_conduction_band_in_HSE06_eV": 3.05}, {"transition": "(+3/+2)", "above_valence_band_eV": {"HSE06": 1.89, "r2SCAN": 1.14}, "below_conduction_band_in_HSE06_eV": 1.31}, {"transition": "(+2/+1)", "above_valence_band_eV": {"HSE06": 1.29, "r2SCAN": 0.8}, "below_conduction_band_in_HSE06_eV": 1.91}], "parts_alone": {"P_N": {"stable_charges_in_HSE06": [1, 0], "charge_transition_levels": [{"transition": "(+1/0)", "above_valence_band_eV": {"HSE06": 0.16, "r2SCAN": -0.08, "r2SCAN_in_the_large_cell": -0.07}, "below_conduction_band_in_HSE06_eV": 3.04}]}, "N_i": {"stable_charges_in_HSE06": [3, 2, 1, 0, -1], "charge_transition_levels": [{"transition": "(+3/+2)", "above_valence_band_eV": {"HSE06": 0.02, "r2SCAN": -0.53, "r2SCAN_in_the_large_cell": -0.51}, "below_conduction_band_in_HSE06_eV": 3.18}, {"transition": "(+2/+1)", "above_valence_band_eV": {"HSE06": 0.33, "r2SCAN": -0.17, "r2SCAN_in_the_large_cell": -0.16}, "below_conduction_band_in_HSE06_eV": 2.86}, {"transition": "(+1/0)", "above_valence_band_eV": {"HSE06": 1.99, "r2SCAN": 1.48, "r2SCAN_in_the_large_cell": 1.48}, "below_conduction_band_in_HSE06_eV": 1.2}, {"transition": "(0/-1)", "above_valence_band_eV": {"HSE06": 2.6, "r2SCAN": 2.05, "r2SCAN_in_the_large_cell": 2.05}, "below_conduction_band_in_HSE06_eV": 0.6}]}}, "states": [{"method": "HSE06", "charge": 5, "stable_for_fermi_levels_eV": [0.0, 0.28], "net_spin_μB": 0, "structure": "One P lies between the sites, with 4 N at 1.64 to 1.69 Å and 5 Ga at 2.36 to 2.70 Å. Of the host's other atoms, these have drawn apart: Ga–N from 1.95 to 3.06 Å, Ga–N from 1.95 to 2.78 Å, Ga–N from 1.95 to 2.88 Å and N–Ga from 1.95 to 3.15 Å.", "energy_eV": {"HSE06": -754.902}, "of_which_Kumagai_Oba_correction_eV": 4.246, "nearest_atoms": ["P 0.00 0.00 0.00", "N -1.05 0.98 0.78", "N 0.34 -1.42 0.76", "N -0.75 -0.44 -1.44", "N 1.45 0.83 0.26", "Ga -1.43 -0.85 1.68", "Ga 0.46 2.21 1.36", "Ga 2.14 -0.73 1.35", "Ga 0.66 -1.65 -1.99", "Ga -1.08 1.36 -2.07"], "next_state_found": {"method": "HSE06", "higher_by_eV": {"HSE06": 0.94}, "net_spin_μB": 0, "structure": "One P lies between the sites, with 3 N at 1.58 Å and 3 Ga at 2.45 Å."}}, {"method": "HSE06", "charge": 4, "stable_for_fermi_levels_eV": null, "net_spin_μB": 1, "structure": "One P lies between the sites, with 3 N at 1.65 Å and 6 Ga at 2.49 to 2.57 Å. Its largest moments, in μB, are 0.40 on P, 0.10 on N, 0.10 on N and 0.10 on N.", "energy_eV": {"HSE06": -754.486}, "of_which_Kumagai_Oba_correction_eV": 3.001}, {"method": "HSE06", "charge": 3, "stable_for_fermi_levels_eV": [0.28, 1.59], "net_spin_μB": 0, "structure": "One P lies between the sites, with 3 N at 1.67 to 1.73 Å and 6 Ga at 2.38 to 2.59 Å. Of the host's other atoms, these have drawn apart: Ga–N from 1.95 to 2.79 Å.", "energy_eV": {"HSE06": -754.336}, "of_which_Kumagai_Oba_correction_eV": 1.753, "nearest_atoms": ["P 0.00 0.00 0.00", "N 0.00 -1.40 0.92", "N 1.35 0.95 0.50", "N -1.36 0.95 0.50", "Ga 0.00 -1.48 -1.87", "Ga 1.84 -0.78 1.47", "Ga -1.84 -0.78 1.47", "Ga -1.62 1.17 -1.62", "Ga 1.63 1.17 -1.62", "Ga 0.00 2.23 1.32"], "next_state_found": {"method": "HSE06", "higher_by_eV": {"HSE06": 0.25}, "net_spin_μB": 0, "structure": "One P lies between the sites, with 3 N at 1.67 to 1.77 Å and 5 Ga at 2.38 to 2.72 Å. Of the host's other atoms, these have drawn together: Ga–Ga from 3.18 to 2.66 Å and N–Ga from 3.23 to 2.21 Å. Of the host's other atoms, these have drawn apart: Ga–N from 1.95 to 2.66 Å and Ga–N from 1.95 to 3.01 Å."}}, {"method": "HSE06", "charge": 2, "stable_for_fermi_levels_eV": null, "net_spin_μB": 1, "structure": "One P lies between the sites, with 2 N at 1.58 to 1.73 Å and 3 Ga at 2.26 to 2.44 Å. Of the host's other atoms, these have drawn apart: Ga–N from 1.95 to 3.01 Å, Ga–N from 1.95 to 2.92 Å and N–Ga from 1.95 to 2.93 Å. Its largest moments, in μB, are 0.35 on N and 0.23 on P.", "energy_eV": {"HSE06": -752.445}, "of_which_Kumagai_Oba_correction_eV": 0.833}, {"method": "HSE06", "charge": 1, "stable_for_fermi_levels_eV": [1.59, 1.8], "net_spin_μB": 0, "structure": "One Ga lies between the sites, with 3 N at 1.86 to 2.24 Å, 1 P at 2.12 Å and 2 Ga at 2.58 to 2.62 Å. One P lies between the sites, with 2 N at 1.73 to 1.77 Å and 4 Ga at 2.12 to 2.67 Å. A 4-fold site of Ga is empty, 1.19 Å from the Ga and 1.03 Å from the P. Those two atoms are 2.12 Å apart.", "energy_eV": {"HSE06": -751.16}, "of_which_Kumagai_Oba_correction_eV": 0.275, "nearest_atoms": ["Ga -0.55 0.54 -0.78", "P 0.43 -0.69 0.64", "N 0.29 0.07 2.19", "N 1.89 -0.89 -0.34", "N 0.02 2.31 -0.69", "N -1.91 -0.82 -0.79", "N 0.07 0.19 -2.91", "Ga 1.77 -2.78 0.18", "Ga 0.12 2.21 -2.64", "Ga -1.67 -0.86 -2.68", "Ga -1.42 -2.52 0.12", "Ga 1.87 -0.86 2.88"], "next_state_found": {"method": "HSE06", "higher_by_eV": {"HSE06": 0.22}, "net_spin_μB": 0, "structure": "One N lies between the sites, with 1 P at 1.62 Å and 3 Ga at 1.86 to 2.22 Å. One P lies 0.82 Å from a 4-fold site of N, with 2 N at 1.62 to 1.79 Å and 3 Ga at 2.20 to 2.43 Å. Those two atoms are 1.62 Å apart. Of the host's other atoms, these have drawn apart: Ga–N from 1.95 to 3.02 Å."}}, {"method": "HSE06", "charge": 0, "stable_for_fermi_levels_eV": [1.8, 2.84], "net_spin_μB": 1, "structure": "One N lies between the sites, with 1 P at 1.61 Å and 3 Ga at 1.89 to 2.18 Å. One P lies 0.51 Å from a 4-fold site of N, with 1 N at 1.61 Å and 4 Ga at 2.17 to 2.67 Å. Those two atoms are 1.61 Å apart. Its largest moments, in μB, are 0.58 on P and 0.14 on N.", "energy_eV": {"HSE06": -749.36}, "of_which_Kumagai_Oba_correction_eV": 0, "nearest_atoms": ["N -0.47 0.27 0.60", "P 0.47 -0.27 -0.60", "Ga -1.82 -1.05 0.52", "Ga 0.01 2.10 0.52", "Ga 2.12 -1.22 0.44", "Ga 0.08 -0.04 -2.73", "Ga 0.05 -0.03 2.69", "N -1.63 -1.07 2.44", "N 0.12 1.95 2.44"], "next_state_found": {"method": "HSE06", "higher_by_eV": {"HSE06": 0.44}, "net_spin_μB": 1, "structure": "One N lies between the sites, with 1 P at 1.59 Å and 2 Ga at 1.85 to 1.88 Å. One P lies 0.59 Å from a 4-fold site of N, with 1 N at 1.59 Å and 3 Ga at 2.16 to 2.56 Å. Those two atoms are 1.59 Å apart. Its largest moments, in μB, are 0.54 on P and 0.15 on N."}}, {"method": "HSE06", "charge": -1, "stable_for_fermi_levels_eV": [2.84, 3.2], "net_spin_μB": 0, "structure": "One P lies 0.51 Å from a 4-fold site of N, with 1 N at 1.68 Å and 3 Ga at 2.14 to 2.40 Å. One N lies between the sites, with 1 P at 1.68 Å and 3 Ga at 1.83 to 2.08 Å. Those two atoms are 1.68 Å apart.", "energy_eV": {"HSE06": -746.519}, "of_which_Kumagai_Oba_correction_eV": 0.055, "nearest_atoms": ["P 0.56 0.15 -0.61", "N -0.56 -0.15 0.61", "Ga -1.81 1.18 0.47", "Ga 0.06 -1.96 0.43", "Ga 0.03 0.14 2.58", "Ga 2.08 1.31 0.35", "Ga 0.07 0.18 -2.70", "N -1.66 1.22 2.42", "N 0.15 -1.86 2.37"], "next_state_found": {"method": "HSE06", "higher_by_eV": {"HSE06": 0.03}, "net_spin_μB": 0, "structure": "One P lies 0.48 Å from a 4-fold site of N, with 1 N at 1.68 Å and 4 Ga at 2.13 to 2.61 Å. One N lies between the sites, with 1 P at 1.68 Å and 3 Ga at 1.86 to 2.09 Å. Those two atoms are 1.68 Å apart."}}], "search": {"charges_tried": [-3, -2, -1, 0, 1, 2, 3, 4, 5, 6, 7], "r2SCAN_relaxations_in_the_small_cell": 663, "r2SCAN_relaxations_in_the_main_cell": 70, "HSE06_relaxations": 33}, "host_crystal": {"lattice": "relaxed in r²SCAN", "primitive_cell_Å": ["3.1830 0.0000 0.0000", "-1.5915 2.7566 0.0000", "0.0000 0.0000 5.1833"], "atoms_Å": ["Ga 0.0000 1.8377 0.0001", "Ga 1.5915 0.9189 2.5917", "N 0.0000 1.8377 1.9530", "N 1.5915 0.9189 4.5447"], "static_permittivity_in_r2SCAN_xx_yy_zz": [9.6, 9.6, 10.6], "supercells": {"small": {"atoms": 72, "nearest_image_Å": 9.9}, "main": {"atoms": 156, "nearest_image_Å": 12.6, "matrix": [[3, -1, 1], [-2, -3, 2], [1, -2, -2]], "k_point": [0.23, 0.27, 0.25]}, "large": {"atoms": 312, "nearest_image_Å": 16.4}}}, "notes_on_the_results": {"notes_with_values_in_HSE06_unless_they_name_another_method": ["P_N–N_i(+5) is simply an interstitial P, since the N has taken the site back, so its binding is the gain from that exchange.", "P_N–N_i(+5) has a charge correction of 4.2 eV, so its energy is less sure.", "P_N–N_i(+5) fits a point charge poorly, so its correction may be off by 0.2 eV, by a rough estimate.", "P_N–N_i(+3) is simply an interstitial P, since the N has taken the site back, so its binding is the gain from that exchange.", "P_N–N_i(+5) has a state in which atoms of the host have joined or left their sites to take the further holes, which isn't counted. It would lie under the less positive charges for a Fermi level below 0.51 eV. The state that is given lies 0.46 eV above it."]}, "run_times": ["search of many r²SCAN relaxations, four at a time, in the small cell, 15 runs (72 to 73 atoms): 752 to 1,670 s each on 16 vCPUs (AMD EPYC, Intel Xeon).", "r²SCAN relaxation, in the main cell, 71 runs: 49 to 356 s each on 8 vCPUs (AMD EPYC, Intel Xeon).", "HSE06 band edges, in the primitive cell (4 atoms): 11 s on 32 vCPUs (AMD EPYC).", "r²SCAN band edges, in the primitive cell, 2 runs (4 atoms): 6 to 9 s each on 32 vCPUs (AMD EPYC).", "HSE06 relaxation, in the main cell, 34 runs: 6 to 27 s each on one H100.", "r²SCAN relaxation, in the large cell: 58 s on 32 vCPUs (AMD EPYC).", "r²SCAN relaxation, in the large cell, 5 runs: 6 to 10 s each on one H100."]}